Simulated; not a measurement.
{"fragment": "Ti(CH3C(CH3)O)", "formula": "TiC3H6O", "face": "γ-TiAl(110)", "about": "Part of a network of reactions for the thermal atomic layer deposition of TiAl on itself. The slab was cut from the crystal at rev-vdW-DF2's lattice (a = 2.808, c = 4.064 Å), and is 8.4 Å thick, with its lowest 57% of atoms held and Al outermost. Its indices are those of the usual four-atom cell, whose a is √2 times that one. In rev-vdW-DF2 it had the lowest surface energy, by only 1 to 3%, of 8 endings of 5 low-index faces that aren't polar, each in its smallest cell, at chemical potentials midway between those of the film's equilibria with its two neighbouring solids. In rev-vdW-DF2's tests of this slab with Cl, CO and an adatom, a finer k-mesh than the energies' moved an energy of adsorption by up to 0.02 eV (1.3%), a wider cell (where the site was the same) by 0.02 eV (1.4%), and more held layers by 0.09 eV (6.0%), where the percentages are of those energies' mean size. The film is taken to be this form of the crystal, though it may grow in another, or be amorphous. The clean slab has no moment in rev-vdW-DF2, but r²SCAN+rVV10 has a magnetic state that is 5 meV an atom lower, which isn't used.", "method": "Plane-wave PAW DFT. rev-vdW-DF2 made the structures and vibrations, from starts that learned potentials proposed, and r²SCAN+rVV10, optB88-vdW and RPBE are single points on those structures. optB88-vdW is close kin to rev-vdW-DF2, so their agreement shows little, and RPBE has no dispersion, so it binds large fragments too weakly. A star marks what is adsorbed. Each fragment is alone in its cell on a clean face, where a film that grows is crowded and rough. Energies are electronic, with no zero-point energy unless they say so. The slab is Al48Ti36, with its lowest 48 atoms held, in a cell of 1.37 nm² by 25 Å, with a dipole correction. Its k-mesh is 2×2 shifted for structures and 3×3 for energies, which are extrapolated from a Gaussian smearing of 0.2 eV. Each energy had a search for lower electronic states. rev-vdW-DF2's also tested for a magnet, and the other methods have spin only where it found one. Free molecules and solids were relaxed in rev-vdW-DF2 too, in cells and meshes of their own, and each method has one cutoff for them and the slab. Atoms count as bonded within 1.22 times the sum of their covalent radii plus 0.1 Å, and hollows of different stacking aren't told apart. Wavenumbers are with the slab held still, so by the reduced mass the stretch of a bond to one of its atoms is too low, by up to about half where that atom is much the lighter.", "search": "The learned potential PET-MAD relaxed 112 starts, which were made by docking it at random sites. It then tried 96 changes to the lowest. Another learned potential relaxed 144 more starts. DFT relaxed 4 of the proposed structures.", "known_errors": ["Against 9 binding energies of H, O and small molecules on Ru, Rh and Ir, derived from measurements, the mean absolute error was 0.33 eV (29% of the mean size) in rev-vdW-DF2, 0.49 (43%) in r²SCAN+rVV10, 0.33 (29%) in optB88-vdW and 0.29 (25%) in RPBE. In rev-vdW-DF2, all of them were too strong. RPBE's error is mostly that of NH₃ and two alkanes, which it binds too weakly or not at all. In rev-vdW-DF2, 7 differences between them of over 0.2 eV (0.61 on average) were 25% off, and 100% had the right sign. So rev-vdW-DF2 missed our pass mark (0.2 eV and 25%, with differences under 50% off and 85% right in sign). Trends between faces are barely tested. No measured case had a halogen, a precursor or a large ligand, or was on Mo or a compound.", "In all 26 whole reactions that were checked against tabulated enthalpies (of metal halides, carbonyls and RuO₄), all four methods put the way from the gaseous precursor to the film too far uphill, by a mean 1.6 to 1.9 eV a molecule (47% to 57% of the mean size). Their spread doesn't show this error, and how it's shared among the steps is unknown.", "A random 75 early fragments were searched again, about three times as hard and from another seed. In rev-vdW-DF2 that found a state over 0.1 eV lower (3% of a mean formation energy) in 6 of them, by at most 0.8 eV. The larger ones among them had had about 50 to 65 starts on PET-MAD, where later ones have 112."], "first_starts_that_became_something_else_on_PET-MAD": {"Ti* + CH3C(CH3)O*": 1}, "formation_energy_eV": {"reaction": "Ti(solid) + 3 CH4(g) + H2O(g) → Ti(CH3C(CH3)O)* + 4 H2(g)", "rev-vdW-DF2": 1.11, "r²SCAN+rVV10": 1.3, "optB88-vdW": 1.01, "RPBE": 2.3, "range": "1.29 eV, 90% of their mean size (0.29 eV without RPBE)", "signs": "agree"}, "in_rev-vdW-DF2": {"bonded": "Ti to 4 Al and 1 Ti; C to 1 Al; O to 1 Al", "bonds_to_the_slab_Å": {"Ti1–Ti(s)": [2.46], "Ti1–Al(s)": [2.66, 2.7, 2.8, 2.8], "C6–Al(s)": [2.32], "O11–Al(s)": [1.94]}, "own_bonds_Å": {"Ti1–C6": 2.2, "C2–C6": 1.52, "Ti1–C7": 2.54, "C6–C7": 1.53, "Ti1–H10": 2.15, "Ti1–O11": 2.01, "C6–O11": 1.46}, "bader_charge_e": -0.55, "bader_charges_e": {"Ti1": 0.8, "C2": 0.02, "C6": -0.12, "C7": -0.03, "O11": -1.23}, "work_function_eV": {"clean": 4.29, "with_it": 3.85}, "d_band_centre_of_the_bonded_atoms_when_clean_eV": 1.13, "moment_of_the_cell_μB": 0.17, "largest_move_of_a_slab_atom_Å": 0.22, "poses_and_their_eV_above_it_on_the_structures_mesh": [["Ti to 4 Al and 1 Ti; C to 1 Al; O to 1 Al", 0.0], ["Ti to 4 Al and 1 Ti; C to 1 Al", 0.09], ["Ti to 4 Al and 1 Ti; O to 1 Al", 0.41]], "structure_Å": "Ti1 0.00 0.00 1.04; C2 -3.24 -0.69 2.67; H3 -3.35 -0.20 3.66; H4 -3.48 -1.76 2.77; H5 -3.96 -0.23 1.98; C6 -1.81 -0.48 2.19; C7 -0.82 -1.00 3.23; H8 -1.06 -2.03 3.49; H9 -0.83 -0.36 4.13; H10 0.26 -1.03 2.91; O11 -1.54 0.93 1.93; Ti(s) -0.06 0.01 -1.42; Al(s) 2.20 1.37 0.01; Al(s) -2.08 1.49 0.16; Al(s) -2.02 -1.44 0.09; Al(s) 2.22 -1.36 0.02"}, "doubts": ["Some of these results are doubtful; see the notes after them."], "notes_on_the_results": {"doubts": ["It has a moment, but r²SCAN+rVV10 would make the whole slab a magnet. So that method ran without spin, and its energy includes rev-vdW-DF2's change with spin, of -0.00 eV.", "It has a moment in RPBE that differs from rev-vdW-DF2's by over 2 μB, so that energy may include the slab's own magnetism."]}, "run_times": ["a search for a fragment's poses with the learned potential PET-MAD (95 atoms): 1,043 s on 16 vCPUs (AMD EPYC).", "relaxations with a learned potential, and not DFT (95 atoms): 16 s on one shared H100.", "rev-vdW-DF2 relaxation of a slab, 5 runs (84 to 95 atoms): 24 to 606 s each on 16 vCPUs (AMD EPYC, Intel Xeon).", "rev-vdW-DF2 single point on a slab, with a search for lower electronic states, 5 runs (84 to 95 atoms): 22 to 679 s each on 16 vCPUs (AMD EPYC, Intel Xeon).", "r²SCAN+rVV10 single point on a slab, with a search for lower electronic states, 2 runs (84 to 95 atoms): 85 to 262 s each on 16 vCPUs (AMD EPYC, Intel Xeon).", "optB88-vdW single point on a slab, with a search for lower electronic states, 2 runs (84 to 95 atoms): 35 to 696 s each on 16 vCPUs (AMD EPYC, Intel Xeon).", "RPBE single point on a slab, with a search for lower electronic states, 2 runs (84 to 95 atoms): 26 to 700 s each on 16 vCPUs (AMD EPYC, Intel Xeon).", "rev-vdW-DF2 force constants of an adsorbate by finite differences in the DFT code, 2 runs (95 atoms): 670 to 1,173 s each on 16 vCPUs (Intel Xeon)."]}